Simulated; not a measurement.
{"formula": "PtCrHfO6", "space_group": "P4_2nm", "property": "electric field gradients and quadrupole couplings", "method": {"name": "r²SCAN", "program": "dft", "known_error": "In our tests on 74 crystals, none a known magnet or with a U, 83 quadrupole couplings lay typically 10% from the measured ones, but small ones can be far off, and in four salts with nearly degenerate d orbitals Fe's Mössbauer splittings were mostly 1.6 to 3 times too large."}, "notes": ["The gradients are for atoms at rest. Vzz is the tensor's principal value of largest size. A coupling is the size of eQVzz/h, for the isotope's tabulated quadrupole moment Q (Stone, IAEA, INDC(NDS)-0833, 2021). A site's number counts its element's sites in the structure's order.", "Spin–orbit coupling is left out, which can move the gradients at and beside Pt and Hf. In our tests it moved some heavy elements' by next to nothing, and Bi's in Bi₂Se₃ by over half.", "The gradients are those of the magnetic state, whose order, uneven filling of the orbitals or slight distortion can give a site a gradient or an asymmetry that the structure's symmetry forbids. Where it makes a site's atoms differ, the largest is given. An NQR line leaves out the hyperfine field of that order, which would split it.", "The remaining notes are on the crystal's structure and ground state.", "r²SCAN can choose the wrong magnetic order, or give one to a crystal that really has none."], "caution": "The crystal's structure or ground state is in some doubt; see the notes after the results.", "values": {"sites": {"Pt": {"Vzz_1e21_V_per_m2": null}, "Cr": {"Vzz_1e21_V_per_m2": -7.06, "asymmetry": 0.53, "isotope": "53Cr", "quadrupole_coupling_size_MHz": 25.6, "highest_NQR_line_MHz": 13.4}, "Hf": {"Vzz_1e21_V_per_m2": 13.7, "asymmetry": 0.52, "isotope": "177Hf", "quadrupole_coupling_size_MHz": 1119, "highest_NQR_line_MHz": 233}, "O1": {"Vzz_1e21_V_per_m2": 10.3, "asymmetry": 0.59, "Vzz_axis": "towards a neighbouring Pt", "isotope": "17O", "quadrupole_coupling_size_MHz": 6.36, "highest_NQR_line_MHz": 1.8}, "O2": {"Vzz_1e21_V_per_m2": 11.4, "asymmetry": 0.4, "Vzz_axis": "towards a neighbouring Pt", "isotope": "17O", "quadrupole_coupling_size_MHz": 7.06, "highest_NQR_line_MHz": 2.06}, "O3": {"Vzz_1e21_V_per_m2": 11.1, "asymmetry": 0.22, "Vzz_axis": "towards a neighbouring Pt", "isotope": "17O", "quadrupole_coupling_size_MHz": 6.84, "highest_NQR_line_MHz": 2.03}}}, "structure": {"cell": {"a": 4.626, "c": 9.236}, "sites": [["Pt", "2a", 0, 0, 0], ["Cr", "2a", 0, 0, 0.3372], ["Hf", "2a", 0, 0, 0.6685], ["O", "4c", 0.1847, 0.1847, 0.173], ["O", "4c", 0.1955, 0.1955, 0.4951], ["O", "4c", 0.2086, 0.2086, 0.8366]], "relaxed_in": "r²SCAN", "starting_structure": "a calculated one from the Alexandria database"}, "ground_state": {"method": "r²SCAN", "program": "dft", "energy_above_hull_meV_per_atom": 82, "magnetic_order": "ferromagnetic"}, "notes_on_the_results": {"notes": ["In 10²¹ V/m², Vzz comes out as −4.2 (asymmetry 0.02) at Pt. That isn't given as a value, since it's what is left of large parts that cancel, on which our codes have disagreed.", "By Löwdin's projections, O1's p orbital along the axis of Vzz holds 1.50 electrons, and the two across it 1.72 each on average; O2's p orbital along the axis of Vzz holds 1.49 electrons, and the two across it 1.73 each on average; O3's p orbital along the axis of Vzz holds 1.49 electrons, and the two across it 1.71 each on average. These counts move charge from anions to cations, so they compare only between sites with like neighbours, and to about 0.03 electron. In our tests such counts followed large changes of a gradient, but not always those of about 10%.", "The remaining notes are on the crystal's structure and ground state.", "Without a U, the gap in r²SCAN of a compound with moments on an open d shell can be several times too narrow."]}, "run_times": {"this_property": ["r²SCAN single point with electric field gradients (18 atoms, 256 k-points, spin-polarised): 33 s on 16 vCPUs (AMD EPYC).", "r²SCAN single point (18 atoms, 256 k-points, spin-polarised): 45 s on 16 vCPUs (AMD EPYC).", "Together these used 21 vCPU-minutes."]}}